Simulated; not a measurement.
{"material": "amorphous Sr₂Y₂O₅ on GaN", "family": "amorphous insulators on GaN and silicon carbide", "design": {"channel": "GaN", "host": "Y", "guest": "Sr", "share": 0.5, "nitrogen": 0}, "what": "one cell of amorphous Sr₂Y₂O₅", "formula": "Sr22Y22O55", "method": "Quenched from the melt with the learned potential PET-MAD, which also gave the vibrations, and relaxed with its cell in r²SCAN (our DFT code). The gap with vibrations is from one snapshot, so its difference from the gap at rest is noisy. A gap is at Γ. It passes over one filled level for every 20 anions, and up to as many empty ones that are spread over fewer than ten atoms. The optical permittivity is from r²SCAN in VASP.", "check_against_measurements": {"summary": "Barriers for holes were compared with 18 photoemission values from three groups, mostly of simple oxides on GaN. A change of insulator within one group's values was 0.63 eV off, against 1.03 eV for predicting no change, but among the metal oxides alone it was hardly better than predicting no change. Barriers for electrons failed the same check (1.6 eV off, no better than no change), and oxynitrides, the interface's own dipole and the other properties are unchecked.", "properties": {"barrier for holes": {"bar": "missed, with an error in a change of 0.63 eV, where 0.5 was allowed and predicting no change gives 1.03", "least_change_taken_as_resolved": "0.65 eV"}}, "failed": {"barrier for electrons": "an error in a change of 1.63 eV, against a bar of 0.50 and 1.60 for predicting no change"}}, "known_limit": "Against 12 measured cases on GaN and SiC, ten of this method's conduction edges were within about 0.8 eV, as often high as low. MgO's was about 3 eV too low, and that of an oxide of Al and Ti 1.5 eV too high. So a change in the barrier for electrons between insulators was no better than predicting none.", "caveats": ["By our own rule, a cell is partly crystallised if its cations' strongest Bragg peak is over half a perfect crystal's. Glassy ones have 0.15 to 0.4 of it, and some lie between.", "The hybrid's gaps of these glasses can miss those of real films by about 2 eV either way. Silica's is 9.9 eV against a measured 8.9 (Afanas'ev and Stesmans, 2000), and MgO's barriers on GaN are 2.3 eV for holes and 0.1 for electrons, against a measured 1.2 and 2.8 (Supardan and colleagues, 2019)."], "quench_ps": 13.8, "partly_crystallised": false, "density_g_cm3": 4.541, "optical_permittivity_zz": 3.437, "gap_ev": {"r2scan": 3.32, "hse06": 4.267, "dielectric_dependent_pbe0": 5.343, "dielectric_dependent_pbe0_with_vibrations": 5.191}, "cations": {"Sr": {"anions_around": 5.591, "median_bond_angstrom": 2.532}, "Y": {"anions_around": 5.636, "median_bond_angstrom": 2.258}}, "largest_force_left_ev_angstrom": 0.025, "structure_from_learned_potential": {"lattice_angstrom": [[12.124, 0.0, 0.0], [0.0, 12.124, 0.0], [0.0, 0.0, 12.124]], "sites_fractional": [["Sr", 0.8776, 0.0132, 0.2557], ["O", 0.13, 0.442, 0.0731], ["O", 0.5934, 0.6564, 0.0487], ["Y", 0.715, 0.7229, 0.9238], ["Sr", 0.0297, 0.9509, 0.5946], ["Y", 0.0651, 0.2321, 0.4468], ["Y", 0.379, 0.7347, 0.3393], ["Sr", 0.0482, 0.3511, 0.7158], ["O", 0.9526, 0.1955, 0.2952], ["O", 0.0826, 0.9448, 0.9404], ["O", 0.8614, 0.99, 0.0596], ["Sr", 0.447, 0.4407, 0.6426], ["O", 0.9468, 0.2427, 0.8712], ["Y", 0.1851, 0.8156, 0.8705], ["O", 0.4362, 0.4338, 0.421], ["Y", 0.3261, 0.2471, 0.9315], ["Sr", 0.5043, 0.4933, 0.936], ["O", 0.8696, 0.025, 0.6674], ["Sr", 0.9281, 0.7205, 0.2942], ["Y", 0.0186, 0.422, 0.2254], ["O", 0.9006, 0.3684, 0.0849], ["O", 0.8588, 0.826, 0.8841], ["Y", 0.7954, 0.2782, 0.2585], ["O", 0.6423, 0.3792, 0.015], ["Y", 0.1867, 0.9941, 0.0815], ["Sr", 0.5184, 0.7581, 0.6877], ["Y", 0.7162, 0.5148, 0.7208], ["O", 0.2734, 0.5473, 0.6432], ["Y", 0.4327, 0.9651, 0.8561], ["Sr", 0.2444, 0.4661, 0.4612], ["Sr", 0.4369, 0.4819, 0.2269], ["O", 0.3569, 0.118, 0.8112], ["Y", 0.9538, 0.8377, 0.0363], ["O", 0.3484, 0.8172, 0.7825], ["Sr", 0.9582, 0.5496, 0.9872], ["Sr", 0.785, 0.1977, 0.6198], ["O", 0.4207, 0.3555, 0.8252], ["Sr", 0.2347, 0.5122, 0.8349], ["O", 0.284, 0.6013, 0.2682], ["O", 0.0403, 0.5212, 0.8141], ["Sr", 0.8092, 0.7743, 0.5323], ["O", 0.1453, 0.3464, 0.3288], ["O", 0.8131, 0.7269, 0.1098], ["O", 0.5397, 0.9832, 0.7178], ["O", 0.7169, 0.7454, 0.7077], ["Y", 0.1444, 0.9389, 0.3511], ["Sr", 0.9277, 0.0466, 0.8665], ["O", 0.6227, 0.375, 0.2533], ["O", 0.4504, 0.8305, 0.1978], ["O", 0.1437, 0.0698, 0.4803], ["Y", 0.1905, 0.6078, 0.1143], ["Y", 0.6849, 0.0236, 0.0383], ["Y", 0.7776, 0.2858, 0.9359], ["O", 0.7208, 0.1152, 0.8811], ["O", 0.7381, 0.725, 0.3618], ["Y", 0.8238, 0.4294, 0.4847], ["Sr", 0.3088, 0.1549, 0.61], ["O", 0.7253, 0.1818, 0.1214], ["O", 0.0993, 0.8021, 0.7108], ["O", 0.8507, 0.5793, 0.5867], ["O", 0.6566, 0.4388, 0.5521], ["O", 0.6485, 0.952, 0.2085], ["O", 0.2326, 0.8091, 0.4189], ["O", 0.9651, 0.8801, 0.4194], ["O", 0.8574, 0.45, 0.3103], ["O", 0.0923, 0.7089, 0.9871], ["Sr", 0.2626, 0.7376, 0.6051], ["O", 0.5534, 0.5716, 0.7594], ["Sr", 0.9452, 0.6762, 0.7487], ["Sr", 0.2809, 0.2315, 0.2294], ["O", 0.4497, 0.7151, 0.5054], ["Sr", 0.7222, 0.5129, 0.1412], ["O", 0.4776, 0.182, 0.2865], ["Sr", 0.7191, 0.9396, 0.7632], ["O", 0.0553, 0.9077, 0.1889], ["O", 0.1806, 0.3195, 0.8645], ["O", 0.736, 0.2532, 0.4271], ["Y", 0.5564, 0.2594, 0.1251], ["O", 0.1847, 0.2996, 0.566], ["O", 0.0322, 0.5946, 0.2019], ["Y", 0.442, 0.7623, 0.0306], ["O", 0.792, 0.5695, 0.8807], ["O", 0.2768, 0.0216, 0.2413], ["O", 0.3123, 0.8952, 0.9961], ["O", 0.337, 0.6202, 0.9973], ["Y", 0.4676, 0.0132, 0.2123], ["O", 0.7225, 0.3356, 0.7675], ["O", 0.9356, 0.3071, 0.5536], ["Sr", 0.5935, 0.5943, 0.4464], ["O", 0.4859, 0.2384, 0.5815], ["O", 0.1888, 0.1719, 0.0564], ["Sr", 0.5505, 0.202, 0.7649], ["O", 0.3945, 0.3326, 0.0866], ["O", 0.4997, 0.0895, 0.0519], ["Y", 0.6466, 0.7688, 0.2121], ["O", 0.5815, 0.8668, 0.9398], ["Y", 0.0662, 0.2898, 0.9943], ["Y", 0.5548, 0.2936, 0.4234], ["O", 0.5338, 0.6407, 0.2744]]}, "structure_after_r2scan": {"lattice_angstrom": [[12.127, -0.114, -0.131], [-0.114, 12.363, 0.148], [-0.131, 0.148, 11.624]], "sites_fractional": [["Sr", 0.8343, 0.9974, 0.2115], ["O", 0.0995, 0.4679, 0.0842], ["O", 0.5721, 0.6207, 0.0635], ["Y", 0.7081, 0.6787, 0.9402], ["Sr", 0.0827, 0.9619, 0.6492], ["Y", 0.0383, 0.2174, 0.4542], ["Y", 0.4089, 0.7311, 0.3506], ["Sr", 0.0219, 0.3848, 0.7035], ["O", 0.8996, 0.1343, 0.3412], ["O", 0.0757, 0.9283, 0.9244], ["O", 0.8374, 0.9624, 0.0044], ["Sr", 0.4528, 0.4361, 0.6007], ["O", 0.9452, 0.278, 0.873], ["Y", 0.1968, 0.7888, 0.8939], ["O", 0.391, 0.3632, 0.3927], ["Y", 0.3049, 0.2508, 0.9177], ["Sr", 0.4894, 0.4807, 0.9346], ["O", 0.9009, 0.0247, 0.6797], ["Sr", 0.9575, 0.7406, 0.3093], ["Y", 0.9991, 0.4367, 0.2415], ["O", 0.8888, 0.3502, 0.1065], ["O", 0.8673, 0.748, 0.8664], ["Y", 0.7865, 0.2561, 0.2668], ["O", 0.6169, 0.3546, 0.995], ["Y", 0.1657, 0.9932, 0.0796], ["Sr", 0.547, 0.7945, 0.7089], ["Y", 0.7196, 0.5044, 0.733], ["O", 0.2938, 0.5511, 0.6041], ["Y", 0.4085, 0.9835, 0.864], ["Sr", 0.2189, 0.4684, 0.4331], ["Sr", 0.4732, 0.4875, 0.2458], ["O", 0.3162, 0.115, 0.7949], ["Y", 0.9445, 0.8235, 0.0198], ["O", 0.3729, 0.8114, 0.8159], ["Sr", 0.9666, 0.567, 0.9533], ["Sr", 0.779, 0.182, 0.6433], ["O", 0.4044, 0.3575, 0.8009], ["Sr", 0.2443, 0.516, 0.8023], ["O", 0.3188, 0.5938, 0.2783], ["O", 0.0599, 0.5634, 0.7861], ["Sr", 0.8323, 0.9342, 0.492], ["O", 0.1051, 0.3155, 0.3103], ["O", 0.8132, 0.7034, 0.1098], ["O", 0.5683, 0.9953, 0.7899], ["O", 0.742, 0.8121, 0.6228], ["Y", 0.1506, 0.942, 0.3659], ["Sr", 0.9454, 0.0843, 0.8781], ["O", 0.6148, 0.3446, 0.2489], ["O", 0.4574, 0.8111, 0.1878], ["O", 0.153, 0.0773, 0.4901], ["Y", 0.1938, 0.6076, 0.1399], ["Y", 0.6618, 0.0198, 0.9919], ["Y", 0.7757, 0.2979, 0.9387], ["O", 0.7451, 0.1337, 0.8637], ["O", 0.7762, 0.8199, 0.3331], ["Y", 0.7877, 0.4102, 0.4956], ["Sr", 0.2937, 0.1927, 0.6014], ["O", 0.7211, 0.1674, 0.1129], ["O", 0.1393, 0.7931, 0.7211], ["O", 0.8593, 0.533, 0.6178], ["O", 0.6373, 0.4882, 0.5551], ["O", 0.6296, 0.9549, 0.1702], ["O", 0.2655, 0.8219, 0.4094], ["O", 0.0121, 0.8618, 0.4731], ["O", 0.8367, 0.4343, 0.32], ["O", 0.0884, 0.7152, 0.0336], ["Sr", 0.2888, 0.7411, 0.6019], ["O", 0.5945, 0.6164, 0.7988], ["Sr", 0.9601, 0.6968, 0.6789], ["Sr", 0.2785, 0.23, 0.2399], ["O", 0.4809, 0.7437, 0.5246], ["Sr", 0.726, 0.491, 0.1392], ["O", 0.4702, 0.1452, 0.2686], ["Sr", 0.7672, 0.915, 0.7843], ["O", 0.0346, 0.909, 0.1943], ["O", 0.1693, 0.3468, 0.871], ["O", 0.7101, 0.248, 0.4455], ["Y", 0.5449, 0.2393, 0.114], ["O", 0.1518, 0.3165, 0.5627], ["O", 0.0745, 0.5861, 0.2895], ["Y", 0.4456, 0.75, 0.0093], ["O", 0.7789, 0.5106, 0.9211], ["O", 0.263, 0.0244, 0.2346], ["O", 0.3142, 0.9067, 0.0173], ["O", 0.3066, 0.6357, 0.9806], ["Y", 0.4415, 0.9896, 0.1768], ["O", 0.7111, 0.334, 0.7498], ["O", 0.9138, 0.2942, 0.5572], ["Sr", 0.6673, 0.6786, 0.4875], ["O", 0.4887, 0.2276, 0.5847], ["O", 0.1633, 0.1682, 0.0415], ["Sr", 0.5488, 0.2097, 0.7776], ["O", 0.3842, 0.324, 0.0776], ["O", 0.483, 0.0877, 0.0109], ["Y", 0.6534, 0.7755, 0.1978], ["O", 0.6089, 0.8295, 0.9562], ["Y", 0.06, 0.3098, 0.0098], ["Y", 0.5329, 0.2498, 0.4073], ["O", 0.5762, 0.6503, 0.3098]]}, "run_times": ["r²SCAN and HSE06 on the channel's crystal in our DFT code (4 atoms): 11 s on 16 vCPUs (Intel Xeon).", "melt, quench and vibrations of the glass with PET-MAD, 6 runs (99 atoms): 1,031 to 2,502 s each on 4 vCPUs (AMD EPYC).", "r²SCAN relaxation of the glass in our DFT code, 6 runs (99 atoms): 324 to 626 s each on 16 vCPUs (AMD EPYC, Intel Xeon).", "levels of the glass in our DFT code, once with HSE06 and twice with dielectric-dependent PBE0, 6 runs (99 atoms): 222 to 485 s each on 16 vCPUs (AMD EPYC, Intel Xeon).", "melt and quench of the insulator on the channel with PET-MAD, 10 runs (285 atoms): 1,212 to 2,802 s each on 16 vCPUs (AMD EPYC).", "r²SCAN relaxation of the stack in our DFT code, 10 runs (375 atoms): 460 to 1,153 s each on 16 vCPUs (AMD EPYC, Intel Xeon)."]}